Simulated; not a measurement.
{"formula": "MgSe", "space_group": "P6_3mc", "property": "point defect", "of": {"defect": "Br on Se's site"}, "method": {"name": "HSE06 supercell at one k-point, with the atoms held where r²SCAN+rVV10 left them after a search in PBEsol, and corrected for its size", "program": "VASP 6.6.1, with our DFT code for the band gap and the permittivities, and pydefect 0.10.1 for the correction", "known_error": "Twenty donors' levels were 0.13 eV from measured ones on average, but the eight deeper than 0.1 eV were 0.3 off and the worst 1.2."}, "notes": ["Charges from +1 to −1 were calculated, in a supercell of 48 atoms whose images lie 10.8 Å apart. There, at one mean-value k-point, away from Γ, VASP relaxed nine defect structures with PBEsol, and then, with r²SCAN+rVV10, the best at each charge that the defect held. A relaxation stops, often at its first step in the second functional, once it is predicted to gain under 4 meV more in the first or 8 meV in the second, and that gain is counted. One that runs out of steps may have up to 50 meV left. The size correction (after Kumagai and Oba) uses a static permittivity of 6.5 to 7.0 by axis.", "A DX centre isn't ruled out, since the search has missed that deep state of charge −1 in other such donors. Only the nearest neighbours are listed, so longer bonds may be left out.", "The remaining notes are on the crystal's structure and ground state.", "A real form can lie above another if it is made at high pressure or temperature. DFT can also misrank two forms, as r²SCAN puts rutile above anatase, and hcp Co above bcc.", "The gap in r²SCAN+rVV10 is typically 20 to 30% too narrow, by our tests."], "caution": "Some of these results are doubtful; see the notes after them.", "structure": {"cell": {"a": 4.208, "c": 6.791}, "sites": [["Mg", "2b", "1/3", "2/3", 0], ["Se", "2b", "1/3", "2/3", 0.3787]], "relaxed_in": "r²SCAN+rVV10", "starting_structure": "a calculated one from the Materials Project"}, "values": {"host_band_gap_eV": 3.69, "stable_charges": [1, 0], "transition_levels": [{"charges": "+1/0", "above_valence_band_eV": 3.62, "below_conduction_band_eV": 0.07, "kind": "shallow donor"}]}, "ground_state": {"method": "r²SCAN+rVV10", "program": "our DFT code", "energy_above_hull_meV_per_atom": 19, "magnetic_order": "none"}, "notes_on_the_results": {"notes": ["VASP then ran HSE06 on two of the defect's structures and on the perfect cell, with the atoms held. Those are the states that were stable in r²SCAN or might become so, and the hybrid hasn't tested any other charge. The valence-band top is the perfect cell's highest level, moved by r²SCAN's step from its k-point to the true top, and the gap of 3.7 eV is HSE06's by our DFT code.", "As the Fermi level rises through the gap, the defect's charge goes from +1 to 0. (+1/0) is shallow: no deeper state of its electron was found, and a hydrogen-like model with a calculated band mass of 0.22 free-electron masses binds it by roughly 0.067 eV. No negative state was found to be stable in the gap.", "Counting from the valence-band top, the study from r²SCAN+rVV10's energies, in the same gap, has (+1/0) shallow, about 0.067 eV from the conduction-band bottom by a hydrogen-like model.", "At a charge of +1, it has 4 Mg at 2.72 to 3.00 Å, where Se had 4 Mg at 2.57 Å.", "In HSE06 some of the charge is in a band at a charge of 0, so that state is left out.", "These further numbers aren't settled. A state at a charge of 0 isn't counted, since some of the charge is in a band. If it is counted, then by HSE06's own states, at +1 and 0, (+1/0) lies 0.37 eV inside the conduction band. The energy of so spread an electron depends on the cell. At its one k-point, the perfect crystal's lowest empty level lies 0.87 eV above the conduction-band bottom, and the electron gains up to 0.10 eV by exchange with itself.", "A shallow level's depth isn't the hybrid's own, since the model takes its mass and permittivity from the study in r²SCAN. HSE06 often makes so wide a gap too narrow, by a few tenths of an eV or, in the widest, by over 2 eV, so levels may lie further from one edge or both than is given, and one just inside the true gap may be missed.", "The remaining notes are on the crystal's structure and ground state.", "The crystal lies 19 meV per atom above another structure of this formula, a measured one (COD 9008673) in space group Fm-3m."]}, "run_times": {"this_property": ["Our DFT code, r²SCAN single point, 2 runs (4 atoms): 3 s (144 k-points) and 4 s (486 k-points) on 4 vCPUs (AMD EPYC).", "Our DFT code, r²SCAN single point with band energies, 3 runs (4 atoms): from 2 s (144 k-points, bands at 3 k-points) to 5 s (144 k-points, bands at 64 k-points) on 4 vCPUs (AMD EPYC), summing to 10 s.", "Our DFT code, HSE06 single point with band energies (4 atoms, 75 k-points, bands at 1 k-point): 11 s on 16 vCPUs (Intel Xeon).", "Our DFT code, r²SCAN DFPT Γ-point phonons, permittivity and Born charges with their ground state (4 atoms, 144 k-points, 144-point k-mesh for the field's response in a reduced basis): 48 s on 4 vCPUs (AMD EPYC).", "pydefect, finite-size charge corrections, 9 runs: 2 to 3 s each on 4 vCPUs, summing to 19 s.", "Its runs, timed or not, include those on the perfect crystal, and the semilocal search for the defect's structures."]}}